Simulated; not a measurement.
{"formula": "CaCoF5", "space_group": "Cm", "property": "refractive index and optical absorption", "method": {"name": "r²SCAN+U by independent particles, moved to HSE06's gap, without excitons, local fields, phonons or spin–orbit coupling", "program": "dft", "known_error": "We have no test on magnets, and in our tests on 54 other crystals with direct gaps over 1.2 eV, it missed the refractive index measured below the gap by 3% on average."}, "notes": ["In a magnet one shift for all transitions is crude, and those within an ion's own shell, which colour many such crystals, are missing.", "The onsets share the error of HSE06's gap. In our tests on 44 magnetic insulators of 3d metals, HSE06 missed the measured gap, mostly an edge of absorption, by 0.7 eV on average, and was usually too wide.", "The remaining notes are on the crystal's structure and ground state.", "In our tests on five chlorides and bromides, the gap in r²SCAN with a U was up to 1.5 eV too narrow. We have tested no fluoride, whose gap may be several eV too narrow.", "r²SCAN+U can choose the wrong magnetic order, or give one to a crystal that really has none."], "values": {"refractive_index_at_long_wavelengths": 1.54, "electronic_permittivity": 2.38, "refractive_index_at_589_nm": 1.57, "refractive_index_at_589_nm_by_polarisation": {"at 40° from c": 1.54, "along b": 1.54, "at 42° from a": 1.62}, "birefringence_at_long_wavelengths": 0.075, "birefringence_at_589_nm": 0.085, "abbe_number": 31, "onset_of_direct_absorption_at_1_per_μm_eV": 4.38, "onset_above_band_gap_eV": 0.05, "onset_of_direct_absorption_at_10_per_μm_eV": 4.47, "direct_absorption_at_589_nm_per_μm": 0, "efficiency_of_an_ideal_solar_cell_0.5_μm_thick_by_direct_absorption_percent": 0.0}, "structure": {"cell": {"a": 9.187, "b": 3.872, "c": 5.241, "beta": 91.37}, "sites": [["Ca", "2a", 0, 0, 0], ["Co", "2a", 0.3228, 0, 0.5355], ["F", "2a", 0.1539, 0, 0.353], ["F", "2a", 0.2233, 0, 0.8527], ["F", "2a", 0.4374, 0, 0.2284], ["F", "2a", 0.4961, 0, 0.7427], ["F", "2a", 0.8455, 0, 0.5594]], "relaxed_in": "r²SCAN+U (U = 2.3 eV on Co)", "starting_structure": "a calculated one from the Open Quantum Materials Database"}, "ground_state": {"method": "r²SCAN+U", "program": "dft", "energy_above_hull_meV_per_atom": 55, "magnetic_order": "antiferromagnetic"}, "notes_on_the_results": {"notes": ["Every transition is moved up by 1.64 eV, which makes the least direct gap 4.34 eV, as in HSE06. That is also its band gap, to within 0.02 eV.", "The transition across r²SCAN+U's least direct gap is forbidden or nearly so: its Kane energy 2|p|²/m is under 0.01 eV. No transition at that point up to 3.0 eV higher has a mean Kane energy of 1 eV.", "Some polarisation reaches 1 per μm at 4.35 eV, and at 4.49 eV all of them do, a spread of 0.14 eV. The first polarisation lies at 41° from a and the last at 9° from b, 66° apart.", "Up to 11 eV, the mean ε₂, smoothed by 0.1 eV, has 5 peaks, of which the lowest in energy and the most prominent are 0.30 at 4.5 eV, 1.8 at 5.8 eV, 1.3 at 7.2 eV and 1.9 at 8.1 eV.", "The remaining notes are on the crystal's structure and ground state.", "The crystal lies 55 meV per atom above another structure of this formula, one from OQMD in space group C2/c."]}, "run_times": {"this_property": ["HSE06 single point with band energies (14 atoms, 45 k-points, bands at 9 k-points, spin-polarised): 83 s on 16 vCPUs (Intel Xeon).", "r²SCAN+U single point with independent-particle optics (14 atoms, 210 k-points, 105-point k-mesh for the optics, 124 bands, k·p interpolation between the k-points, spin-polarised): 62 s on 16 vCPUs (Intel Xeon).", "r²SCAN+U single point with independent-particle optics (14 atoms, 210 k-points, 1 k-point for the optics, 43 empty bands, spin-polarised): 3.0 min on 16 vCPUs (Intel Xeon).", "Together these used 87 vCPU-minutes."]}}